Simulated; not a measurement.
{"formula": "HfTe2S6", "space_group": "C2/m", "property": "infrared spectrum", "method": {"name": "r²SCAN+rVV10, from the harmonic vibrations at Γ and the Born charges, with the response to a field in r²SCAN", "program": "dft", "known_error": "In our tests of r²SCAN on 200 measured infrared and Raman lines of 41 crystals, half of the frequencies were within 1.6% and nine in ten within 7%, soft ones worst, but no intensity was compared with a measurement."}, "notes": ["By symmetry, the optical modes are 8Ag + 4Bg, seen in Raman spectra alone; and 4Au + 8Bu, seen in infrared spectra alone.", "Only a few kinds of bond are examined in naming a mode's motion, so it may also stretch others.", "The lines are at their harmonic, transverse frequencies, and a negative one is imaginary. Stability away from Γ wasn't calculated. Intensities are areas, averaged over directions and for a mole of the formula as it's written. A relative one has the largest as 100, and is null where symmetry forbids the line. Brackets give the direction of the field that is absorbed. Only the main shares of the kinetic energy are given.", "The values leave out spin–orbit coupling.", "The remaining notes are on the crystal's structure and ground state.", "Without spin–orbit coupling, a narrow gap in r²SCAN+rVV10 of a compound of Sb, Te, Hg or Tl can be too wide as well as too narrow."], "caution": "Some of these results are doubtful; see the notes after them.", "values": {"infrared_active_lines": 12, "strongest_line_cm-1": null, "as_calculated_for_the_unstable_structure": {"strongest_line_cm-1": 111, "its_intensity_km_per_mol": 4376, "total_intensity_km_per_mol": 9219, "highest_polar_longitudinal_frequency_cm-1": 317, "lines": [{"frequency_cm-1": -53, "symmetry": "Bg", "relative_intensity": null, "raman_active": true, "kinetic_energy": "Te 71%, S 29%", "motion": "stretches Te–S"}, {"frequency_cm-1": 36, "symmetry": "Au (∥ b)", "relative_intensity": 36, "raman_active": false, "kinetic_energy": "Te 58%, Hf 28%", "motion": "stretches Te–S"}, {"frequency_cm-1": 52, "symmetry": "Bu (⊥ b)", "relative_intensity": 0, "raman_active": false, "kinetic_energy": "Hf 50%, Te 28%, S 22%"}, {"frequency_cm-1": 62, "symmetry": "Ag", "relative_intensity": null, "raman_active": true, "kinetic_energy": "Te 71%, S 29%"}, {"frequency_cm-1": 92, "symmetry": "Au (∥ b)", "relative_intensity": 51, "raman_active": false, "kinetic_energy": "S 66%, Hf 33%"}, {"frequency_cm-1": 94, "symmetry": "Ag", "relative_intensity": null, "raman_active": true, "kinetic_energy": "S 54%, Te 46%", "motion": "stretches Te–S"}, {"frequency_cm-1": 94, "symmetry": "Bg", "relative_intensity": null, "raman_active": true, "kinetic_energy": "S 72%, Te 28%"}, {"frequency_cm-1": 111, "symmetry": "Bu (⊥ b)", "relative_intensity": 100, "raman_active": false, "kinetic_energy": "S 69%, Hf 17%", "motion": "stretches Te–S"}, {"frequency_cm-1": 131, "symmetry": "Bu (⊥ b)", "relative_intensity": 4, "raman_active": false, "kinetic_energy": "Hf 41%, Te 35%, S 23%"}, {"frequency_cm-1": 152, "symmetry": "Ag", "relative_intensity": null, "raman_active": true, "kinetic_energy": "S 57%, Te 43%"}, {"frequency_cm-1": 173, "symmetry": "Au (∥ b)", "relative_intensity": 14, "raman_active": false, "kinetic_energy": "S 89%", "motion": "stretches Hf–S"}, {"frequency_cm-1": 226, "symmetry": "Bu (⊥ b)", "relative_intensity": 2, "raman_active": false, "kinetic_energy": "S 83%", "motion": "stretches Hf–S"}, {"frequency_cm-1": 229, "symmetry": "Au (∥ b)", "relative_intensity": 0, "raman_active": false, "kinetic_energy": "S 100%", "motion": "stretches Te–S"}, {"frequency_cm-1": 238, "symmetry": "Bu (⊥ b)", "relative_intensity": 0, "raman_active": false, "kinetic_energy": "S 97%", "motion": "stretches Te–S"}, {"frequency_cm-1": 240, "symmetry": "Bg", "relative_intensity": null, "raman_active": true, "kinetic_energy": "S 99%"}, {"frequency_cm-1": 245, "symmetry": "Bg", "relative_intensity": null, "raman_active": true, "kinetic_energy": "S 100%", "motion": "stretches Hf–S"}, {"frequency_cm-1": 249, "symmetry": "Ag", "relative_intensity": null, "raman_active": true, "kinetic_energy": "S 96%", "motion": "stretches Te–S"}, {"frequency_cm-1": 260, "symmetry": "Bu (⊥ b)", "relative_intensity": 0, "raman_active": false, "kinetic_energy": "S 98%", "motion": "stretches Te–S"}, {"frequency_cm-1": 270, "symmetry": "Ag", "relative_intensity": null, "raman_active": true, "kinetic_energy": "S 99%", "motion": "stretches Te–S"}, {"frequency_cm-1": 281, "symmetry": "Ag", "relative_intensity": null, "raman_active": true, "kinetic_energy": "S 84%, Te 16%", "motion": "stretches Te–S"}, {"frequency_cm-1": 286, "symmetry": "Ag", "relative_intensity": null, "raman_active": true, "kinetic_energy": "S 84%, Te 16%"}, {"frequency_cm-1": 289, "symmetry": "Bu (⊥ b)", "relative_intensity": 0, "raman_active": false, "kinetic_energy": "S 78%", "motion": "stretches Hf–S"}, {"frequency_cm-1": 308, "symmetry": "Bu (⊥ b)", "relative_intensity": 3, "raman_active": false, "kinetic_energy": "S 69%, Te 27%", "motion": "stretches Te–S"}, {"frequency_cm-1": 320, "symmetry": "Ag", "relative_intensity": null, "raman_active": true, "kinetic_energy": "S 97%", "motion": "stretches Hf–S"}]}}, "structure": {"cell": {"a": 12.118, "b": 3.73, "c": 10.611, "beta": 114.05}, "sites": [["Hf", "2a", 0, 0, 0], ["Te", "4i", 0.3336, 0, 0.6697], ["S", "4i", -0.0057, 0, 0.2369], ["S", "4i", 0.3361, 0, 0.4152], ["S", "4i", 0.3402, 0, 0.9191]], "relaxed_in": "r²SCAN+rVV10", "starting_structure": "a calculated one from the Alexandria database"}, "ground_state": {"method": "r²SCAN+rVV10", "program": "dft", "energy_above_hull_meV_per_atom": 82, "magnetic_order": "none"}, "notes_on_the_results": {"notes": ["No line or strength counts as a value, since the structure is unstable.", "The Born charges, as means over directions and each element's atoms, are 5.34 for Hf, 6.20 for Te and −2.96 for S. A line's dipole needn't follow from the mean Born charges, since their principal values run from 1.11 to 8.73 for Hf, from 1.49 to 8.93 for Te and from −4.53 to −0.57 for S.", "An imaginary frequency means that in r²SCAN+rVV10 the crystal would distort along that vibration. Moving the atoms along the vibration at 53i cm⁻¹ would lower the space group to P-1."]}, "run_times": {"this_property": ["r²SCAN+rVV10 finite-difference Γ-point phonons with their ground state (9 atoms, 120 k-points): 2.1 min on 16 vCPUs (Intel Xeon).", "r²SCAN DFPT permittivity and Born charges with their ground state (9 atoms, 120 k-points, 625-point k-mesh for the density and further k-points of its own for the field's response): 1.8 min on 16 vCPUs (Intel Xeon).", "Together these used 62 vCPU-minutes."]}}